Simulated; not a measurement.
{"formula": "NbNi4P16", "space_group": "C2/c", "property": "orbital make-up of the electronic states", "method": {"name": "r²SCAN, with Löwdin's projections of the states", "program": "our DFT code", "known_error": "In our tests on 61 crystals, our DFT code and VASP agreed within 0.05 eV on a centre and 1 point on a share nine times in ten, but another choice of orbitals often changes a share by 10 to 60% of itself, and typically moves a centre by 0.1 eV, or by 0.3 for an early metal's d and 0.7 for a metal's p."}, "notes": ["Our DFT code projects the states on free atoms' orbitals, made orthogonal by Löwdin's method, and our own script averages over energy, so counts and shares are approximate.", "A shell's centre is the mean energy of the middle 80% of its filled states, over all its element's atoms, and its marks are the means around their 10% and 90% points. Its count includes its share of the bonds, so a formally empty shell has one too.", "Energies are from the Fermi level, and states are counted down to −12 eV, or −17 for Nb 4d and P 3p. A shell may have gaps between its marks, so its centre is a mean and needn't be a level. Weight in a distant band can pull a mark far out, and the centre too.", "Densities of states are of both spins, and are converged to about 5%, except beside narrow peaks and in dips. Those at the Fermi level are averaged over about 0.1 eV, so beside a steep edge they take in its tail.", "The rest of the states lies in shells that aren't named, such as most elements' outer s, or in no orbital, as between the atoms. Most metals' empty p shells aren't projected on, so their neighbours' counts and shares take in part of that weight."], "values": {"filled_shells": {"Nb 4d": {"electrons_per_atom": 4.5, "centre_eV": -3.29, "lower_mark_eV": -8.7, "upper_mark_eV": -0.6}, "Ni 3d": {"electrons_per_atom": 8.7, "centre_eV": -3.38, "lower_mark_eV": -5.1, "upper_mark_eV": -2.2}, "P 3p": {"electrons_per_atom": 3.4, "centre_eV": -5.01, "lower_mark_eV": -10.4, "upper_mark_eV": -1.9}}, "states_at_the_fermi_level_per_eV_per_atom": 0.31, "mean_states_per_eV_per_atom_in_ranges_from_the_fermi_level": {"−1.5 to 0 eV": 0.18, "−0.3 to 0 eV": 0.33, "0 to 0.3 eV": 0.4, "0 to 1.5 eV": 0.42}, "shares_at_the_fermi_level_percent": {"P 3p": 45, "Ni 3d": 30, "Nb 4d": 7, "the rest": 18}, "states_at_the_fermi_level_per_eV_per_atom_of_its_element": {"Nb 4d": 0.46, "Ni 3d": 0.49, "P 3p": 0.19}}, "structure": {"cell": {"a": 19.727, "b": 5.71, "c": 11.197, "beta": 100.72}, "sites": [["Nb", "4e", 0, 0.1056, 0.25], ["Ni", "8f", 0.1073, 0.4048, 0.5739], ["Ni", "8f", 0.2494, 0.0555, 0.1291], ["P", "8f", 0.0034, 0.2441, 0.6043], ["P", "8f", 0.0638, 0.2219, 0.0797], ["P", "8f", 0.0633, 0.4512, 0.3693], ["P", "8f", 0.1234, 0.0021, 0.8397], ["P", "8f", 0.1423, 0.0369, 0.5421], ["P", "8f", 0.142, 0.3691, 0.7814], ["P", "8f", 0.2126, 0.4362, 0.0535], ["P", "8f", 0.2225, 0.1629, 0.3132]], "relaxed_in": "r²SCAN", "starting_structure": "a calculated one from the Materials Project"}, "ground_state": {"method": "r²SCAN", "program": "our DFT code", "energy_above_hull_meV_per_atom": 2, "magnetic_order": "none"}, "notes_on_the_results": {"notes": ["Within 1.5 eV of the Fermi level the density of states, per eV and atom and averaged over about 0.1 eV, is highest (0.47) at +1.20 eV. Within 1.5 eV of the Fermi level it is lowest (0.092) at −0.80 eV."]}, "run_times": {"this_property": ["Our DFT code, r²SCAN single point with density of states (42 atoms, 196 k-points, 864-point k-mesh for the density of states): 6.6 min on 16 vCPUs (AMD EPYC)."]}}